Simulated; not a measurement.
{"material": "amorphous SiO₂/largely crystalline HfO₂ with an oxide layer of Bi, at 10.9×10¹⁴ cations/cm²", "family": "thinner and thicker dipole layers between amorphous silica and largely crystalline hafnia", "design": {"dopant": "Bi", "codopant": null, "share": 50, "cations": 12}, "added_cations_1e14_per_cm2": {"Bi": 10.88}, "method": "Learned potentials made this structure. NEP89 quenched the two films, and PET-MAD relaxed them, and then, with every mass set to 25 u, melted the middle of the stack at 5000 K, held it at 3200 K for 4.5 ps, cooled it to 1400 K in 9 ps and then to 100 K, and relaxed it. r²SCAN at 500 eV (PAW, Γ point, dipole correction) then relaxed it for up to 12 steps, towards 0.12 eV/Å. Atoms tagged 0 stayed where the potentials put them, and those tagged 2 moved as one body. The undoped stacks' and crystalline oxides' values were calculated beforehand in the DFT code, with the same PAW files. A threshold shift is the vacuum step of a blank, which is the same stack with a layer of HfO₂, less this stack's. The blank's layer has as many cations as this one. What HSE06 adds to the blank is taken from a blank with eight. No cell was tested for whether bonds still join the silica to the hafnia.", "check_against_measurements": "At this dose the method failed its check. With La, Al and Y, mean shifts from the blank were 0.37 V off, where predicting no shift gives 0.29, though the three came out in the measured order. From the stack with no layer, which wasn't the check's zero, they were 0.20 V off. The measured values were interpolated or scaled from other doses, and the other elements and quantities are unchecked at this one. No measured shift was compared for Bi.", "limits": "There is no silicon channel, gate metal or fixed charge, and the layer was put at the interface by hand. The potentials have no explicit long-range electrostatics. PET-MAD's energies favour large dipoles more than r²SCAN's do, so it probably exaggerates differences between layers. The slab's free faces can set its gap. The melt's height is fixed by an assumed volume for each oxide, which the added thickness mostly repeats.", "note": "This is one small glass. Its step scatters from glass to glass by 0.6 to 1.2 V, depending on the layer, so only the mean of many is a prediction. A state's shares are as the DFT code divides it among the atoms, and another division would give other shares.", "zero_of_the_shifts": "The blank only adds HfO₂ to HfO₂, which should shift nothing, yet its vacuum step lies 0.41 ± 0.05 V from that of the stack with no layer, for an unknown cause. So the zero of these shifts is unsure by about that much, and those from the blank were mostly more negative than the measured ones.", "threshold_shift_of_all_cells_V": {"mean": -0.987, "standard_error": 0.062, "cells": 127, "mean_from_the_stack_with_no_layer": -0.577}, "r2SCAN": {"vacuum_step_hafnia_less_silica_eV": -0.35, "slab_gap_eV": 3.377, "highest_filled_state_shares": {"O": 0.83, "Si": 0.0, "Hf": 0.02, "Bi": 0.15}, "lowest_empty_state_shares": {"O": 0.42, "Si": 0.02, "Hf": 0.02, "Bi": 0.54}, "threshold_shift_V": -1.695, "largest_force_left_eV_per_angstrom": 0.264, "dopants": {"Bi": {"effective_coordination_number": 3.98, "oxygen_bond_angstrom": 2.215, "share_of_its_oxygens_on_Si": 0.35, "share_of_its_oxygens_on_Hf": 0.59}}, "Si_O_Si_bridges": 42, "oxygens_on_one_Si": 12, "O_O_bonds": 0}, "structure_from_the_learned_potentials": {"cell_angstrom": [10.5, 10.5, 31.0], "elements": "O O O O Si O O Si O O O Si O O Si O O Si O O O O O O O O O O Si O Si O Si O O Si O Si O O O O Si O Si O O Si O O Si Si Si O O Si O O O O O Si Si O Si Si O Si Si Si O O O O O O O O O O Hf Hf Hf Hf Hf O Hf O O Hf Hf O O O O O O O O Hf O O O Hf Hf O Hf O O Hf Hf O Hf O O Hf O O O O O O Hf O O Hf Hf Hf O O Hf Hf Hf O Hf O O O O O O O O O Bi O O O O O Bi O Bi O O Bi Bi Bi Bi O O Bi Bi Bi O O Bi O O O Bi O O O", "tags": "010000101011000010001100101101100111011101101010101010001111111000110110212121212221211122121222221122121221111222212111122112112111222211111221111111111111111111111111111111", "positions_angstrom": [[1.927, 1.31, 7.539], [6.822, 0.661, 19.71], [3.949, 4.829, 5.768], [0.362, 1.265, 5.418], [1.901, 1.433, 5.906], [4.692, 8.739, 5.284], [5.625, 3.142, 10.174], [2.369, 4.428, 5.898], [9.461, 9.597, 11.4], [0.579, 6.617, 7.342], [0.369, 6.581, 11.597], [2.093, 3.146, 10.718], [9.398, 4.539, 7.119], [5.057, 4.369, 7.968], [8.849, 8.543, 5.963], [2.846, 0.21, 5.392], [1.531, 8.925, 11.592], [0.757, 1.27, 8.655], [10.086, 7.746, 5.242], [2.122, 8.178, 5.763], [1.663, 9.274, 18.435], [0.941, 1.24, 20.223], [7.41, 8.107, 5.33], [7.438, 3.297, 8.344], [3.021, 2.132, 11.591], [5.612, 6.641, 6.577], [4.883, 8.012, 9.491], [2.71, 6.887, 10.392], [5.364, 5.053, 6.538], [9.594, 4.921, 13.15], [4.146, 1.591, 12.682], [6.166, 9.104, 7.402], [8.04, 3.655, 6.867], [0.651, 0.673, 12.561], [9.965, 5.726, 9.16], [9.586, 7.364, 8.857], [9.86, 1.13, 7.851], [8.201, 8.626, 11.219], [5.433, 0.953, 11.858], [0.987, 2.602, 9.625], [2.357, 2.89, 5.344], [8.419, 7.584, 10.003], [7.232, 2.937, 9.895], [6.804, 4.389, 6.056], [0.49, 10.159, 11.33], [1.598, 4.3, 7.353], [4.679, 7.446, 12.132], [5.981, 8.136, 6.094], [6.846, 9.498, 10.942], [1.528, 5.65, 5.143], [6.179, 0.424, 10.531], [9.491, 1.085, 6.264], [4.678, 4.27, 9.53], [8.904, 10.156, 5.812], [3.611, 9.394, 7.59], [0.962, 7.053, 5.824], [0.962, 6.408, 16.442], [0.443, 8.065, 9.43], [7.751, 7.895, 12.605], [0.81, 0.158, 9.821], [3.124, 3.975, 9.777], [0.116, 9.624, 17.93], [4.31, 7.032, 10.624], [8.875, 8.168, 7.538], [4.966, 9.235, 8.481], [0.256, 5.11, 7.857], [1.307, 4.093, 11.765], [0.57, 5.28, 12.575], [3.306, 9.262, 5.99], [1.294, 7.579, 10.728], [5.147, 0.104, 9.332], [8.444, 2.309, 6.044], [2.526, 6.598, 25.795], [5.248, 1.242, 17.058], [2.522, 1.349, 25.798], [5.842, 0.074, 22.215], [6.024, 9.039, 25.854], [9.351, 5.116, 22.224], [4.271, 1.389, 23.844], [2.493, 0.582, 22.252], [9.524, 5.227, 24.324], [4.274, 2.642, 25.428], [0.775, 7.891, 25.425], [6.493, 5.794, 18.751], [7.773, 7.892, 25.425], [7.719, 9.257, 21.103], [1.169, 2.213, 21.868], [5.282, 6.553, 17.186], [7.773, 1.391, 23.843], [0.774, 2.641, 25.426], [0.564, 5.925, 21.471], [2.524, 9.039, 25.857], [7.698, 6.086, 20.434], [0.775, 4.113, 24.037], [0.77, 1.39, 23.842], [2.524, 3.79, 25.855], [9.522, 6.596, 25.796], [7.771, 6.641, 23.841], [8.871, 2.533, 21.144], [2.93, 3.929, 19.625], [6.022, 6.598, 25.795], [9.524, 3.787, 25.849], [4.177, 0.09, 20.115], [2.526, 10.477, 24.329], [10.001, 6.391, 17.919], [6.024, 1.349, 25.798], [6.024, 5.228, 24.324], [10.3, 4.391, 17.563], [0.99, 4.028, 20.644], [6.366, 2.168, 18.499], [5.677, 9.228, 20.523], [7.773, 9.364, 24.038], [6.024, 10.478, 24.328], [9.524, 9.036, 25.849], [6.024, 3.789, 25.852], [7.567, 4.09, 21.383], [4.272, 6.639, 23.838], [3.821, 7.972, 20.456], [5.864, 7.815, 21.964], [4.248, 9.132, 17.491], [6.272, 2.514, 21.704], [4.274, 4.112, 24.038], [4.273, 7.89, 25.426], [0.18, 0.547, 17.138], [3.013, 3.024, 21.638], [7.774, 2.642, 25.426], [7.95, 7.449, 21.865], [7.764, 0.869, 21.566], [4.274, 9.362, 24.039], [9.647, 0.181, 22.22], [4.395, 1.535, 21.593], [4.409, 6.413, 21.672], [9.525, 10.477, 24.326], [0.778, 9.364, 24.039], [2.524, 5.227, 24.325], [7.773, 4.114, 24.036], [4.493, 5.35, 19.925], [9.771, 9.833, 19.31], [7.847, 2.179, 17.214], [9.933, 7.691, 21.741], [5.835, 7.494, 14.869], [9.524, 1.345, 25.798], [0.773, 6.638, 23.841], [3.523, 0.232, 13.372], [5.031, 5.455, 15.281], [5.715, 3.939, 16.703], [5.046, 5.624, 10.339], [4.598, 2.622, 13.816], [8.052, 6.243, 17.64], [6.019, 5.202, 22.271], [0.29, 7.455, 14.74], [4.358, 2.507, 19.448], [3.05, 7.53, 18.451], [2.496, 5.775, 22.12], [7.42, 1.333, 10.076], [0.564, 9.556, 21.0], [7.669, 5.25, 12.394], [1.706, 0.434, 14.372], [6.194, 8.51, 16.982], [2.811, 5.084, 17.938], [6.765, 4.572, 14.277], [5.799, 8.779, 13.232], [1.61, 4.236, 16.492], [10.175, 2.184, 18.572], [6.257, 7.91, 19.077], [0.582, 6.608, 19.578], [6.496, 2.477, 15.392], [1.74, 8.911, 14.777], [6.979, 3.917, 19.414], [1.438, 5.83, 13.836], [3.379, 0.66, 18.158], [1.837, 2.723, 18.182], [9.984, 8.354, 17.125], [8.099, 3.73, 10.962]]}, "structure_after_r2SCAN": {"cell_angstrom": [10.5, 10.5, 31.0], "elements": "O O O O Si O O Si O O O Si O O Si O O Si O O O O O O O O O O Si O Si O Si O O Si O Si O O O O Si O Si O O Si O O Si Si Si O O Si O O O O O Si Si O Si Si O Si Si Si O O O O O O O O O O Hf Hf Hf Hf Hf O Hf O O Hf Hf O O O O O O O O Hf O O O Hf Hf O Hf O O Hf Hf O Hf O O Hf O O O O O O Hf O O Hf Hf Hf O O Hf Hf Hf O Hf O O O O O O O O O Bi O O O O O Bi O Bi O O Bi Bi Bi Bi O O Bi Bi Bi O O Bi O O O Bi O O O", "tags": "010000101011000010001100101101100111011101101010101010001111111000110110212121212221211122121222221122121221111222212111122112112111222211111221111111111111111111111111111111", "positions_angstrom": [[1.927, 1.31, 7.539], [6.071, -0.086, 19.215], [3.949, 4.829, 5.768], [0.362, 1.265, 5.418], [1.901, 1.433, 5.906], [4.692, 8.739, 5.284], [5.654, 3.17, 10.189], [2.369, 4.428, 5.898], [9.401, 9.682, 11.284], [0.579, 6.617, 7.342], [0.385, 6.475, 11.535], [2.095, 3.088, 10.623], [9.398, 4.539, 7.119], [5.057, 4.369, 7.968], [8.849, 8.543, 5.963], [2.846, 0.21, 5.392], [1.416, 8.878, 11.637], [0.757, 1.27, 8.655], [10.086, 7.746, 5.242], [2.122, 8.178, 5.763], [1.079, 8.83, 17.932], [0.232, 0.614, 19.669], [7.41, 8.107, 5.33], [7.438, 3.297, 8.344], [2.949, 1.924, 11.349], [5.612, 6.641, 6.577], [4.906, 7.968, 9.431], [2.7, 6.93, 10.35], [5.364, 5.053, 6.538], [9.758, 4.806, 13.186], [4.007, 1.507, 12.538], [6.166, 9.104, 7.402], [8.04, 3.655, 6.867], [0.598, 0.649, 12.573], [9.949, 5.725, 9.15], [9.567, 7.363, 8.86], [9.86, 1.13, 7.851], [8.177, 8.661, 11.185], [5.398, 0.965, 11.843], [0.929, 2.642, 9.558], [2.357, 2.89, 5.344], [8.397, 7.589, 9.992], [7.249, 2.913, 9.891], [6.804, 4.389, 6.056], [0.452, 10.164, 11.317], [1.598, 4.3, 7.353], [4.655, 7.528, 12.081], [5.981, 8.136, 6.094], [6.79, 9.481, 10.932], [1.528, 5.65, 5.143], [6.145, 0.414, 10.529], [9.491, 1.085, 6.264], [4.692, 4.272, 9.532], [8.904, 10.156, 5.812], [3.611, 9.394, 7.59], [0.962, 7.053, 5.824], [0.519, 6.129, 16.113], [0.422, 8.066, 9.426], [7.808, 7.955, 12.598], [0.86, 0.173, 9.828], [3.141, 3.932, 9.724], [-0.463, 9.202, 17.444], [4.297, 7.052, 10.6], [8.875, 8.168, 7.538], [4.966, 9.235, 8.481], [0.256, 5.11, 7.857], [1.411, 4.011, 11.745], [0.699, 5.212, 12.543], [3.306, 9.262, 5.99], [1.265, 7.555, 10.719], [5.11, 0.1, 9.332], [8.444, 2.309, 6.044], [1.808, 5.962, 25.291], [4.627, 1.07, 16.516], [1.804, 0.713, 25.294], [5.122, -0.544, 21.722], [5.306, 8.402, 25.35], [8.675, 4.424, 21.739], [3.553, 0.752, 23.34], [1.735, -0.034, 21.78], [8.806, 4.591, 23.82], [3.556, 2.006, 24.924], [0.057, 7.254, 24.922], [5.816, 5.117, 18.228], [7.055, 7.255, 24.921], [7.0, 8.633, 20.626], [0.415, 1.527, 21.363], [4.69, 6.233, 16.727], [7.055, 0.755, 23.339], [0.056, 2.004, 24.922], [-0.154, 5.294, 20.966], [1.807, 8.403, 25.353], [7.106, 5.353, 19.906], [0.058, 3.476, 23.534], [0.052, 0.754, 23.338], [1.806, 3.154, 25.351], [8.805, 5.959, 25.292], [7.053, 6.005, 23.337], [8.179, 1.85, 20.605], [2.268, 3.373, 19.196], [5.304, 5.962, 25.292], [8.806, 3.15, 25.345], [3.335, -0.461, 19.786], [1.808, 9.841, 23.825], [9.408, 6.065, 17.431], [5.306, 0.713, 25.294], [5.306, 4.591, 23.821], [9.657, 4.112, 17.004], [0.241, 3.403, 20.108], [5.671, 1.534, 18.19], [4.875, 8.641, 19.988], [7.056, 8.728, 23.534], [5.306, 9.842, 23.824], [8.807, 8.399, 25.345], [5.307, 3.153, 25.348], [6.917, 3.454, 20.901], [3.554, 6.003, 23.335], [3.089, 7.309, 19.918], [5.107, 7.233, 21.493], [4.054, 8.791, 17.578], [5.583, 1.863, 21.123], [3.556, 3.476, 23.534], [3.556, 7.253, 24.922], [-0.46, 0.173, 16.776], [2.254, 2.411, 21.161], [7.056, 2.006, 24.922], [7.149, 6.793, 21.311], [7.053, 0.184, 21.084], [3.556, 8.726, 23.535], [8.97, -0.454, 21.705], [3.67, 0.959, 21.177], [3.725, 5.802, 21.162], [8.808, 9.841, 23.822], [0.06, 8.727, 23.535], [1.806, 4.591, 23.821], [7.056, 3.478, 23.533], [3.946, 4.735, 19.429], [9.096, 9.047, 18.765], [7.261, 1.562, 16.983], [9.159, 7.041, 21.273], [5.928, 7.163, 14.644], [8.806, 0.709, 25.294], [0.055, 6.002, 23.337], [3.463, 0.137, 13.262], [4.876, 5.178, 14.684], [5.49, 3.826, 16.308], [5.005, 5.62, 10.364], [4.25, 2.64, 13.635], [7.415, 6.037, 17.211], [5.365, 4.604, 21.762], [0.233, 7.458, 14.492], [3.677, 1.93, 19.014], [2.639, 7.03, 17.802], [1.804, 5.121, 21.54], [7.388, 1.306, 10.053], [-0.191, 8.825, 20.51], [7.841, 5.195, 12.342], [1.706, 0.388, 14.352], [6.081, 7.943, 16.866], [2.219, 4.663, 17.594], [6.709, 4.327, 13.873], [5.855, 8.704, 13.276], [1.038, 3.941, 16.054], [9.571, 1.836, 18.18], [5.643, 7.146, 18.836], [-0.092, 6.097, 19.128], [6.116, 2.102, 15.201], [1.697, 8.883, 14.882], [6.331, 3.281, 18.933], [1.615, 5.83, 13.716], [2.696, 0.049, 17.803], [1.221, 2.322, 17.7], [9.45, 8.023, 16.457], [8.178, 3.646, 10.944]]}, "run_times": ["melt and quench of 2 cells with the learned potential PET-MAD, 64 runs (174 atoms): 2,103 to 5,799 s each on 4 vCPUs (AMD EPYC, Intel Xeon).", "r²SCAN relaxation, 127 runs (174 atoms): 125 to 728 s each on 16 vCPUs (AMD EPYC, Intel Xeon).", "HSE06 single point, 4 runs (174 atoms): 515 to 901 s each on 16 vCPUs (AMD EPYC)."]}